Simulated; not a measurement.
{"formula": "CdSnP2", "space_group": "I-42d", "property": "point defect", "of": {"defect": "interstitial P"}, "method": {"name": "r²SCAN+rVV10 supercell at one k-point, searched from several starting structures in PBEsol, corrected for its size, and set against HSE06's band edges", "program": "VASP 6.6.1, with our DFT code for the band edges and the permittivity, and pydefect 0.10.1 for the correction", "known_error": "This sort of defect wasn't checked systematically, but donors' levels deeper than 0.1 eV were 0.4 eV from measured ones on average, and anion vacancies' 0.6 eV; formation energies were 0.5 eV off for Schottky and Frenkel pairs, nearly all in halides, and a like calculation of neutral oxygen vacancies was 0.8 eV off."}, "notes": ["Charges from +3 to −3 were calculated, in a supercell of 48 atoms whose images lie 11.0 Å apart. There, at one mean-value k-point, away from Γ, VASP relaxed 25 defect structures with PBEsol, and then, with r²SCAN+rVV10, the best at each charge that the defect held. A relaxation stops, often at its first step in the second functional, once it is predicted to gain under 4 meV more in the first or 8 meV in the second, and that gain is counted. One that runs out of steps may have up to 50 meV left. The size correction (after Kumagai and Oba) uses a static permittivity of 13.2 to 13.4 by axis."], "caution": "Some of these results are doubtful; see the notes after them.", "structure": {"cell": {"a": 5.91, "c": 11.553}, "sites": [["Cd", "4a", 0, 0, 0], ["Sn", "4b", 0, 0, 0.5], ["P", "8d", 0.2571, 0.25, 0.125]], "relaxed_in": "r²SCAN+rVV10", "starting_structure": "a calculated one from the Materials Project"}, "values": {"host_band_gap_eV": 1.2, "stable_charges": [1, 0, -1], "transition_levels": [{"charges": "+1/0", "above_valence_band_eV": 0.91, "below_conduction_band_eV": 0.29}, {"charges": "0/-1", "above_valence_band_eV": 1.14, "below_conduction_band_eV": 0.06}], "formation_energy_with_fermi_level_at_valence_band_top_eV": {"+3": 2.23, "+2": 1.87, "+1": 1.74, "0": 2.65, "-1": 3.78}, "formation_energy_with_fermi_level_in_mid_gap_eV": 2.34, "growth_for_these_energies": {"favours_the_defect": "most", "chemical_potentials_from_elements_at_0_K_eV": {"P": -0.05}, "in_equilibrium_with": ["solid CdP₄ from the Materials Project", "solid SnP₂ (structure by analogy)"]}, "opposite_growth": {"chemical_potentials_from_elements_at_0_K_eV": {"P": -0.33}, "in_equilibrium_with": ["elemental Cd", "elemental Sn"], "adds_to_formation_energy_eV": 0.27}, "unpaired_electrons": {"+1": 0, "0": 1, "-1": 0}, "capture_of_a_carrier": {"charge_before": 0, "captures": "hole", "zero_phonon_line_eV": 0.9, "relaxation_energy_eV": 0.66, "mean_phonon_energy_meV": null, "huang_rhys_factor": null, "classical_barrier_to_nonradiative_capture_eV": null, "emission_peak_if_radiative_eV": null, "emission_width_at_300_K_eV": null}}, "ground_state": {"method": "r²SCAN+rVV10", "program": "our DFT code", "energy_above_hull_meV_per_atom": 0, "magnetic_order": "none"}, "notes_on_the_results": {"notes": ["Aligned by the mean electrostatic potential, HSE06's valence-band top lies 0.24 eV below r²SCAN+rVV10's, and its conduction-band bottom 0.15 eV above r²SCAN+rVV10's, whose gap is 0.81 eV with the supercell's settings. These values leave out spin–orbit coupling, which hardly changes the ground state's gap. Unless it is said below, a deep level stays put while those edges move, so its depth changes by that edge's shift.", "At a charge of −1, it has 1 P at 2.15 Å, 1 Sn at 2.41 Å and 1 Cd at 2.62 Å, and one P atom has moved 1.0 Å away from it. At a charge of 0, with one unpaired electron and 65% of the atoms' spin on two P, it has 1 P at 2.11 Å and 1 Sn at 2.44 Å, and one P atom has moved 0.8 Å away from it. At a charge of +1, it has 2 P at 2.18 to 2.23 Å and 1 Cd at 2.47 Å, and one Cd atom has moved 1.1 Å away from it.", "At a charge of +3 it or the atoms near it can rearrange, but the best such structure that was found misses being stable by 0.49 eV where it comes nearest: it has 3 P at 2.20 to 2.30 Å, and one Cd atom has moved 0.8 Å away from it.", "From its element at 0 K, whatever else that would form, it costs 0.05 eV less.", "At a charge of 0 the defect can capture a hole from the valence-band top, which frees 0.90 eV. The atoms then rearrange, by 35.2 amu^½ Å in mass-weighted distance, and give 0.66 eV to phonons, so the emission peaks at 0.25 eV. Of that relaxation, 0.03 eV is the correction for the cell's size, mostly for the ions' polarisation beyond it. The motion and its forces are only those within the cell. An atom moves by 1.5 Å or more, so that distance is too long if a like site lies nearer. By the forces that set off that motion, the phonons' mean energy is 16 meV, and so the Huang–Rhys factor is 42. That makes the band 0.24 eV wide at half its height in the cold, and 0.44 eV at 300 K. The two states' parabolas cross 0.02 eV up, which is the classical barrier to capture without light. Any error in HSE06's gap passes into these energies. One pair of parabolas doesn't describe so long a move, so the phonons' energy, the Huang–Rhys factor and the barrier can't be trusted. By these energies so much of what the capture frees goes to phonons that it would hardly give light, so its peak and width are only for information. In our tests in GaN, this method's emission peaks were 0.15 to 0.9 eV too low.", "With the Fermi level at the valence-band top, the formation energy is 7.96 eV at a charge of −3. By these runs that charge is never stable, and in a larger cell the defect may not keep it.", "The size correction reaches 1.6 eV, so the energy at a charge of +3 is less sure. The level (0/−1) lies inside r²SCAN's own conduction band, and would leave the gap if it moved with that edge to HSE06's. The level (0/−1) lies so near the conduction-band bottom that the charge −1 may not be stable. The charge 0 is stable by only 0.11 eV, which is within this method's error, so it may not be stable at all. Each charge's spin was chosen in PBEsol, at a k-point that splits degenerate levels, so a higher one may be the true one. Only its likeliest places were calculated, so a lower one may have been missed. Only the nearest neighbours are listed, so longer bonds may be left out.", "The remaining notes are on the crystal's structure and ground state.", "At its size, the gap in r²SCAN+rVV10 is typically 20 to 40% too narrow, by our tests, and can be under half the real one."]}, "run_times": {"this_property": ["Our DFT code, r²SCAN single point, 2 runs (8 atoms): 8 s (75 k-points) and 13 s (200 k-points) on 4 vCPUs (AMD EPYC).", "Our DFT code, r²SCAN single point with band energies, 3 runs (8 atoms): from 8 s (5×5×5 k-mesh, bands at 4 k-points) to 20 s (147 k-points, bands at 70 k-points) on 4 vCPUs (AMD EPYC), summing to 37 s.", "Our DFT code, HSE06 single point (8 atoms, 75 k-points): 27 s on 16 vCPUs (AMD EPYC).", "Our DFT code, r²SCAN DFPT Γ-point phonons, permittivity and Born charges with their ground state (8 atoms, 147 k-points, 147-point k-mesh for the density and further k-points of its own for the field's response): 46 s on 16 vCPUs (AMD EPYC).", "pydefect, finite-size charge corrections, 30 runs: 2 to 3 s each on 4 vCPUs (AMD EPYC), summing to 65 s.", "Its runs, timed or not, include those on the perfect crystal, and any on an element, but not those behind its hull of competing phases."]}}